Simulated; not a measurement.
{"formula": "Na2Cd3O4", "space_group": "C2/m", "property": "refractive index and optical absorption", "method": {"name": "r²SCAN by independent particles, moved to HSE06's gap, without excitons, local fields, phonons or spin–orbit coupling", "program": "dft", "known_error": "In our tests on 54 crystals with direct gaps over 1.2 eV, it missed the refractive index measured below the gap by 3% on average, while Abbe numbers were about a quarter too high, and absorption near the edge was often only half the measured."}, "notes": ["The onsets share the error of HSE06's gap. In our tests on 31 oxides and halides of Zn, Cd, Ga, In, Ge, Sn or Sb, HSE06's gap was nearly always narrower than the measured one, by 0.55 eV on average.", "The remaining notes are on the crystal's structure and ground state.", "The gap of an oxide of Zn, Cd, In or tetravalent Sn in r²SCAN is often half the real one."], "caution": "Some of these results are doubtful; see the notes after them.", "values": {"refractive_index_at_long_wavelengths": 2.07, "electronic_permittivity": 4.28, "refractive_index_at_589_nm": 2.28, "refractive_index_at_589_nm_by_polarisation": {"at 44° from c": 2.19, "along b": 2.31, "at 12° from a": 2.33}, "birefringence_at_long_wavelengths": 0.144, "birefringence_at_589_nm": 0.138, "abbe_number": null, "onset_of_direct_absorption_at_1_per_μm_eV": 2.16, "onset_above_band_gap_eV": 0.98, "onset_of_direct_absorption_at_10_per_μm_eV": 2.77, "direct_absorption_at_589_nm_per_μm": 0.64, "efficiency_of_an_ideal_solar_cell_0.5_μm_thick_by_direct_absorption_percent": 13.0}, "structure": {"cell": {"a": 11.142, "b": 3.317, "c": 8.317, "beta": 122.06}, "sites": [["Na", "4i", 0.3741, 0, 0.6176], ["Cd", "2a", 0, 0, 0], ["Cd", "4i", 0.2008, 0, 0.8116], ["O", "4i", 0.2228, 0, 0.2934], ["O", "4i", 0.4086, 0, 0.1136]], "relaxed_in": "r²SCAN", "starting_structure": "a calculated one from the Alexandria database"}, "ground_state": {"method": "r²SCAN", "program": "dft", "energy_above_hull_meV_per_atom": 22, "magnetic_order": "none"}, "notes_on_the_results": {"notes": ["Every transition is moved up by 0.80 eV, which makes the least direct gap 1.26 eV, as in HSE06. The band gap in HSE06 is 1.18 eV, and without phonons nothing is absorbed between the two.", "The transition across r²SCAN's least direct gap, at Γ, is forbidden or nearly so: its Kane energy 2|p|²/m is under 0.01 eV. The first transition at that point whose mean Kane energy is 1 eV or more lies 1.20 eV higher.", "Direct absorption that is under 1 per μm, but can still matter in a thick piece, begins at the least direct gap of 1.26 eV.", "The polarisations' onsets lie close together: their spread, from where one reaches 1 per μm to where all do, is 0.07 eV.", "Up to 8 eV, the mean ε₂, smoothed by 0.1 eV, has peaks of 2.7 at 4.4 eV and 3.3 at 6.1 eV.", "Light of 589 nm lies above the direct gap, so the index there is the real part of a complex one, which we haven't tested and which can change fast with the wavelength. The mean index rises by 0.2225 from 656 to 486 nm, for an Abbe number of 5.8, which doesn't count, since the crystal absorbs at or near those wavelengths.", "Sunlight (AM1.5G) offers 40.9 mA/cm² above the band gap of 1.18 eV, of which a film 500 nm thick on a mirror, with no reflection at its front, absorbs 16.4 by direct transitions. With only the radiative loss of a perfect absorber with that gap, a film's efficiency would be 13.0%. That is as uncertain as the absorption near the edge.", "The shift exceeds the gap that it corrects, so the strength of the absorption near the edge is uncertain."]}, "run_times": {"this_property": ["HSE06 single point with band energies (9 atoms, 108 k-points, bands at 5 k-points): 16 s on 16 vCPUs (Intel Xeon).", "r²SCAN single point with independent-particle optics (9 atoms, 240 k-points, 80 bands, k·p interpolation between the k-points): 48 s on 4 vCPUs (Intel Xeon).", "r²SCAN single point with independent-particle optics (9 atoms, 240 k-points, 1 k-point for the optics, 12 empty bands): 19 s on 4 vCPUs (Intel Xeon).", "Together these used 8.7 vCPU-minutes."]}}